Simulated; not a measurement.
{"formula": "YRh3", "space_group": "P6_3/mmc", "property": "electric field gradients and quadrupole couplings", "method": {"name": "r²SCAN", "program": "dft", "known_error": "In our tests on 74 crystals, 83 quadrupole couplings of various elements lay typically 10% from the measured ones, and within 25% four times in five, though small ones can be far off."}, "notes": ["The gradients are for atoms at rest. Vzz is the tensor's principal value of largest size. A site's number counts its element's sites in the structure's order."], "caution": "Some of these results are doubtful; see the notes after them.", "structure": {"cell": {"a": 5.223, "c": 17.369}, "sites": [["Y", "2c", "1/3", "2/3", 0.25], ["Y", "4f", "1/3", "2/3", 0.0422], ["Rh", "2a", 0, 0, 0], ["Rh", "2b", 0, 0, 0.25], ["Rh", "2d", "1/3", "2/3", 0.75], ["Rh", "12k", 0.1672, 0.3344, 0.6265]], "relaxed_in": "r²SCAN", "starting_structure": "a calculated one from the Materials Project"}, "values": {"sites": {"Y1": {"Vzz_1e21_V_per_m2": 7.82, "asymmetry": 0.0}, "Y2": {"Vzz_1e21_V_per_m2": 1.97, "asymmetry": 0.0}, "Rh1": {"Vzz_1e21_V_per_m2": -5.06, "asymmetry": 0.0, "Vzz_axis": "along c"}, "Rh2": {"Vzz_1e21_V_per_m2": 4.18, "asymmetry": 0.0, "Vzz_axis": "along c"}, "Rh3": {"Vzz_1e21_V_per_m2": 1.21, "asymmetry": 0.0, "Vzz_axis": "along c"}, "Rh4": {"Vzz_1e21_V_per_m2": -1.88, "asymmetry": 0.19, "Vzz_axis": "at 40° to its shortest bond (to Rh)"}}}, "ground_state": {"method": "r²SCAN", "program": "dft", "energy_above_hull_meV_per_atom": 0, "magnetic_order": "none"}, "notes_on_the_results": {"notes": ["By Löwdin's projections, Rh1's d orbitals hold 8.29 electrons, and dxy + dx²−y² − (dxz + dyz)/2 − dz² is +0.20, with z along the axis of Vzz; Rh2's d orbitals hold 8.29 electrons, and dxy + dx²−y² − (dxz + dyz)/2 − dz² is +0.37, with z along the axis of Vzz; Rh4's d orbitals hold 8.27 electrons, and dxy + dx²−y² − (dxz + dyz)/2 − dz² is +0.18, with z along the axis of Vzz. These counts move charge from anions to cations, so they compare only between sites with like neighbours, and to about 0.03 electron. A positive imbalance makes Vzz more positive, but uneven p orbitals, which aren't counted, often outweigh it.", "At Y1 and Y2, a coarser mesh of k-points may change the gradient by up to a quarter, or by 0.04 × 10²¹ V/m² where it is small.", "The remaining notes are on the crystal's structure and ground state.", "Learned potentials relaxed some other structures of this formula and put them higher, and DFT didn't calculate them, so one may still be lower."]}, "run_times": {"this_property": ["r²SCAN single point with electric field gradients, 2 runs (24 atoms): 18 s (300 k-points) and 34 s (576 k-points) on 16 vCPUs (AMD EPYC).", "r²SCAN single point (24 atoms, 300 k-points): 27 s on 16 vCPUs (AMD EPYC).", "Together these used 21 vCPU-minutes."]}}